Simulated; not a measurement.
{"formula": "LaBO3", "space_group": "P2_1/m", "property": "point defect", "of": {"defect": "Si on B's site"}, "method": {"name": "r²SCAN supercell at one k-point, searched from several starting structures in PBEsol, corrected for its size, and set against HSE06's band edges", "program": "VASP 6.6.1, with our DFT code for the band edges and the permittivity, and pydefect 0.10.1 for the correction"}, "notes": ["Charges from +1 to −1 were calculated, in a supercell of 60 atoms whose images lie 10.0 Å apart. There, at one mean-value k-point, away from Γ, VASP relaxed eleven defect structures with PBEsol, and then, with r²SCAN, the best at each charge that the defect held. A relaxation stops, often at its first step in the second functional, once it is predicted to gain under 4 meV more in the first or 8 meV in the second, and that gain is counted. One that runs out of steps may have up to 50 meV left. The size correction (after Kumagai and Oba) uses a static permittivity of 11.9 to 17.5 by axis.", "The remaining notes are on the crystal's structure and ground state.", "A real form can lie above another if it is made at high pressure or temperature. DFT can also misrank two forms, as r²SCAN puts rutile above anatase, and hcp Co above bcc.", "The gap in r²SCAN is typically 20 to 30% too narrow, by our tests."], "caution": "Some of these results are doubtful; see the notes after them.", "structure": {"cell": {"a": 4.188, "b": 5.09, "c": 6.339, "beta": 107.87}, "sites": [["La", "2e", 0.12, 0.25, 0.2756], ["B", "2e", 0.4974, 0.25, 0.753], ["O", "2e", 0.8264, 0.25, 0.8836], ["O", "4f", 0.3421, 0.0173, 0.6721]], "relaxed_in": "r²SCAN", "starting_structure": "a measured one from the Crystallography Open Database"}, "values": {"host_band_gap_eV": 6.25, "stable_charges": [1, -1], "transition_levels": [{"charges": "+1/-1", "above_valence_band_eV": 3.8, "below_conduction_band_eV": 2.46}], "formation_energy_with_fermi_level_at_valence_band_top_eV": {"+1": -1.98, "0": 1.99, "-1": 5.62}, "formation_energy_with_fermi_level_in_mid_gap_eV": 1.15, "growth_for_these_energies": {"favours_the_defect": "most", "chemical_potentials_from_elements_at_0_K_eV": {"Si": -0.63, "B": -0.27}, "in_equilibrium_with": ["solid LaB₆ from the Materials Project", "solid La₂SiO₅ from the Materials Project", "solid La₃Si₂O₇(BO₃) from the Materials Project"]}, "capture_of_a_carrier": {"charge_before": -1, "captures": "hole", "zero_phonon_line_eV": 3.63, "relaxation_energy_eV": 1.4, "mean_phonon_energy_meV": 67, "huang_rhys_factor": 20.8, "classical_barrier_to_nonradiative_capture_eV": 0.89, "emission_peak_if_radiative_eV": 2.23, "emission_width_at_300_K_eV": 0.78}}, "ground_state": {"method": "r²SCAN", "program": "our DFT code", "energy_above_hull_meV_per_atom": 16, "magnetic_order": "none"}, "notes_on_the_results": {"notes": ["Aligned by the mean electrostatic potential, HSE06's valence-band top lies 0.76 eV below r²SCAN's, and its conduction-band bottom 0.71 eV above r²SCAN's, whose gap is 4.78 eV with the supercell's settings. Unless it is said below, a deep level stays put while those edges move, so its depth changes by that edge's shift.", "The level (+1/−1) takes more than one electron at once (negative U), and there the charge 0 lies 0.17 eV higher.", "At a charge of +1, it has 4 O at 1.60 to 1.73 Å, where B had 3 O at 1.37 Å, and lies 0.8 Å off the site, and one O atom has moved 1.0 Å off its site. At a charge of −1, it has 3 O at 1.69 Å, where B had 3 O at 1.37 Å, and lies 0.6 Å off the site.", "At a charge of −1 the defect can capture a hole from the valence-band top, which frees 3.63 eV. The atoms then move, by 3.1 amu^½ Å in mass-weighted distance, and give 1.40 eV to phonons, so the emission peaks at 2.23 eV. Of that relaxation, 0.45 eV is the correction for the cell's size, mostly for the ions' polarisation beyond it. The motion and its forces are only those within the cell. By the forces that set off that motion, the phonons' mean energy is 67 meV, and so the Huang–Rhys factor is 21. That makes the band 0.72 eV wide at half its height in the cold, and 0.78 eV at 300 K. The two states' parabolas cross 0.89 eV up, which is the classical barrier to capture without light. Any error in HSE06's gap passes into these energies. This capture is at the level (0/−1), 3.63 eV above the valence-band top and 2.63 eV below the conduction-band bottom. That isn't among the levels above, since the state at a charge of 0 misses being stable by 0.17 eV where it comes nearest. In that state, with one unpaired electron and 42% of the atoms' spin on one Si, it has 3 O at 1.63 Å, where B had 3 O at 1.37 Å, and lies 0.5 Å off the site. Stiff modes rule the phonons' mean energy, so the Huang–Rhys factor is a lower bound. The hole is taken from its band's edge, though by this method it first traps itself in this crystal, by 0.56 eV, which would lower the zero-phonon line by as much. In our tests in GaN, this method's emission peaks were 0.15 to 0.9 eV too low.", "Much of the conduction-band bottom lies on La, whose 4f levels r²SCAN misplaces, so the defect's levels are less sure than usual.", "O₂ is taken as no richer than at 1000 K and 1 bar, and all else is at 0 K. With the Fermi level less than 1.98 eV above the valence-band top, or less than 0.64 eV below the conduction-band bottom, its energy is below zero, so it would form until it had pushed the Fermi level back. The supercell's shape and volume were held, and the strain around this Si reaches its images, so the formation energies may be too high or too low.", "Only the nearest neighbours are listed, so longer bonds may be left out. HSE06 often makes so wide a gap too narrow, by a few tenths of an eV or, in the widest, by over 2 eV, so levels may lie further from one edge or both than is given, and one just inside the true gap may be missed. The edges' error also passes into the formation energies of charged states, and of those with a shallow or localised carrier.", "The remaining notes are on the crystal's structure and ground state.", "The crystal lies 16 meV per atom above another structure of this formula, a measured one (COD 2208746) in space group Pnma."], "on_the_method": {"known_error": "Twenty donors' levels were 0.15 eV from measured ones on average, but the seven deeper than 0.1 eV were 0.4 off and the worst 1.4; formation energies were 0.5 eV off for Schottky and Frenkel pairs, nearly all in halides, and a like calculation of neutral oxygen vacancies was 0.8 eV off."}}, "run_times": {"this_property": ["Our DFT code, r²SCAN single point (10 atoms, 72 k-points): 7 s on 4 vCPUs (AMD EPYC).", "Our DFT code, HSE06 single point with band energies (10 atoms, 40 k-points, bands at 3 k-points): 35 s on 16 vCPUs (AMD EPYC).", "Our DFT code, r²SCAN single point with band energies (10 atoms, 144 k-points, bands at 4 k-points): 9 s on 4 vCPUs (AMD EPYC).", "Our DFT code, r²SCAN DFPT Γ-point phonons, permittivity and Born charges with their ground state (10 atoms, 72 k-points, further k-points of its own for the field's response): 13 s on 16 vCPUs (AMD EPYC).", "pydefect, finite-size charge corrections, 11 runs: 2 to 4 s each on 4 vCPUs (AMD EPYC), summing to 31 s.", "Its runs, timed or not, include those on the perfect crystal, and any on an element, but not those behind its hull of competing phases."]}}